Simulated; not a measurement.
{"formula": "La2Pd4Sn3Bi", "space_group": "P-4m2", "property": "optical response and colour of a metal", "method": {"name": "r²SCAN", "program": "dft", "known_error": "In our tests on 21 metals, its reflectance near 633 nm missed the measured one by 4 percentage points in the median, but by 19 to 28 in copper, TiN and AuAl₂, and in an earlier test by 38 in VN."}, "notes": ["The spectrum is that of independent particles, without local fields or spin–orbit coupling. The free electrons' damping isn't calculated, but taken as 0.1 eV. The transitions between bands are smeared by 0.1 eV, and their lifetimes, which would smooth peaks and dips, are left out.", "A reflectance is a flat surface's at normal incidence, and the colour is that of its mirror reflection in daylight. They and ε are means over polarisations. The film is free-standing and has that mean ε, and the sunlight is AM1.5G. The sphere is far smaller than the wavelength, and a value for a range is a mean over photon energy. The dip is the lowest clear local minimum from 390 to 750 nm, and its place is only rough.", "r²SCAN misplaces the f levels of La, so the transitions from or to them are unreliable.", "The lowest plasmon is taken as the first energy at which ε₁ rises through zero with an ε₂ under 2, or under 5 if that zero is sharp. The strongest peak of energy loss can lie far higher. Over 8 eV ε₁ often grazes zero, so the plasmon can be many eV wide, and another zero could have counted. Its energy hasn't been tested against measurement."], "values": {"unscreened_plasma_energy_of_free_electrons_eV": 4.29, "least_unscreened_plasma_energy_over_polarisations_eV": 2.85, "polarisation_of_plasmon_and_onset": "across c", "lowest_plasmon_eV": 11.94, "interband_onset_eV": null, "reflectance_percent": {"450 nm": 36, "550 nm": 51, "633 nm": 55, "650 nm": 55}, "permittivity_at_633_nm": {"ε1": -4.7, "ε2": 13}, "dip_in_reflectance": {"wavelength_nm": 460, "reflectance_percent": 35}, "interband_ε2": {"0.5 eV": 71, "0.75 eV": 39, "1 eV": 26, "1.25 eV": 20, "1.5 eV": 14, "2 eV": 12, "3 eV": 9.8, "5 eV": 8.4}, "plasmonic_quality_−ε1/ε2_at_633_nm": 0.35, "colour_CIELAB": {"L*": 76, "a*": 1, "b*": 15, "C*": 15}, "sunlight_absorbed_by_an_opaque_piece_percent": 41, "daylight_through_a_10_nm_film_percent": 40, "width_of_hyperbolic_range_eV": 0.0, "absorption_of_a_small_sphere_in_water_um2_per_um3": {"400 to 700 nm": 23, "700 to 1350 nm": 7.2}, "mean_interband_ε2_from_800_to_2500_nm": 31}, "structure": {"cell": {"a": 4.659, "c": 10.767}, "sites": [["La", "2g", 0, 0.5, 0.237], ["Pd", "1a", 0, 0, 0], ["Pd", "1b", 0.5, 0.5, 0], ["Pd", "2g", 0, 0.5, 0.6365], ["Sn", "1c", 0.5, 0.5, 0.5], ["Sn", "2g", 0, 0.5, 0.8785], ["Bi", "1d", 0, 0, 0.5]], "relaxed_in": "r²SCAN", "starting_structure": "a calculated one from the Alexandria database"}, "ground_state": {"method": "r²SCAN", "program": "dft", "energy_above_hull_meV_per_atom": 55, "magnetic_order": "none"}, "notes_on_the_results": {"notes": ["The free electrons' plasma energy is 4.29 eV (4.9 across c and 2.9 along c). The plasmon is given for light polarised across c, where the crystal conducts best. That polarisation's ε₁ first rises through zero at 2.62 eV, but with an ε₂ of 7.7 that is too damped to count as a plasmon. The lowest zero that is sharp, or has little loss, is the plasmon at 11.94 eV.", "Up to 8 eV, the mean ε₂ of the transitions between bands has a local peak of 10 at 3.3 eV. For light polarised across c, the ε₂ of the transitions between bands is already over 1 at 0.3 eV, the lowest energy that is looked at, so no onset is given. A clear window, in which it stays under 1 just above the plasmon, is looked for only where the plasmon lies under 5 eV.", "At 633 nm, by axis, ε is −6.6 + 14i across c and −0.82 + 12i along c. Depending on the polarisation, it reflects 59% across c and 46% along c, a contrast of 13 points.", "Between 0.5 and 5 eV, a small sphere of it in water absorbs with its most prominent peak at 2.44 eV, where its cross-section for each volume is 30 μm² per μm³ and ε is −2.2 + 7.7i for the polarisation that absorbs most. By 5 eV that cross-section has risen further, to 56. The sphere's plasmon needs ε₁ near −3.5 and a small ε₂.", "From 2.30 eV to 2.61 eV, ε₁ is negative for one polarisation and positive for another, and that is the widest of several such stretches. But to count as hyperbolic it has to be larger in size than ε₂ in both, and no such range is 0.05 eV wide. Within that stretch it comes nearest at 2.47 eV, where ε is −1.8 + 7.6i across c and 1.8 + 8.0i along c."]}, "run_times": {"this_property": ["r²SCAN single point with independent-particle optics (10 atoms, 256 k-points, 128-point k-mesh for the optics, 188 bands, k·p interpolation between the k-points): 2.4 min on 4 vCPUs (AMD EPYC)."]}}